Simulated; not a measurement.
{"formula": "CsAgMnTe2", "space_group": "Cmme", "property": "effective masses", "method": {"name": "r²SCAN+rVV10 without spin–orbit coupling or phonons, as the bare bands' conductivity masses, averaged over each edge's carriers at 300 K", "program": "The DFT code and BoltzTraP2 26.3.1", "known_error": "We have no test on magnets, whose masses depend strongly on the functional."}, "notes": ["A carrier's mass is the harmonic mean over directions.", "The distance to the next band is the least at one k-point, among the states within 0.1 eV of the edge.", "Spin–orbit coupling on its heavy atoms can change the masses markedly.", "The moments are held in their order, which a real crystal may have lost at 300 K. Another order, even of nearly the same energy, can halve or double a heavy mass.", "The remaining notes are on the crystal's structure and ground state.", "Without a U, the gap in r²SCAN+rVV10 of a compound with moments on an open d shell can be several times too narrow.", "r²SCAN+rVV10 can choose the wrong magnetic order, or give one to a crystal that really has none."], "structure": {"cell": {"a": 6.377, "b": 15.458, "c": 6.828}, "sites": [["Cs", "4g", 0, 0.25, 0.2238], ["Ag", "4c", 0, 0, 0], ["Mn", "4b", 0.25, 0, 0.5], ["Te", "8m", 0, 0.111, 0.7074]], "relaxed_in": "r²SCAN+rVV10", "starting_structure": "a calculated one from the Alexandria database"}, "values": {"electron_mass_mₑ": 0.61, "electron_masses_by_direction_mₑ": {"along a": 0.57, "along b": 0.62, "along c": 0.63}, "electron_density_of_states_mass_mₑ": 0.56, "effective_density_of_conduction_states_at_300_K_per_cm3": 1.1e+19, "distance_to_the_next_conduction_band_of_its_spin_eV": 0.18, "hole_mass_mₑ": 1.6, "hole_masses_by_direction_mₑ": {"along a": 0.82, "along c": 2.6, "along b": 3.7}, "hole_density_of_states_mass_mₑ": 2.7, "effective_density_of_valence_states_at_300_K_per_cm3": 1.1e+20, "distance_to_the_next_valence_band_of_its_spin_eV": 0.0}, "ground_state": {"method": "r²SCAN+rVV10", "program": "dft", "energy_above_hull_meV_per_atom": 62, "magnetic_order": "antiferromagnetic"}, "notes_on_the_results": {"notes": ["The magnetic cell is twice as large as the crystal's primitive cell. That folds the bands, so the next band can be the same one, brought from another wavevector.", "The remaining notes are on the crystal's structure and ground state.", "The crystal lies 62 meV per atom above another structure of this formula, one from our own calculations in space group Imma."]}, "run_times": {"this_property": ["r²SCAN+rVV10 single point with band energies, 6 runs (20 atoms, 72 k-points, spin-polarised): from 53 s (bands at 23 k-points) to 6.0 min (bands at 320 k-points) on 16 vCPUs (Intel Xeon), summing to 18 min.", "BoltzTraP2, band interpolation and Boltzmann transport (20 atoms, 20 bands, 441 irreducible k-points): 11 s on 4 vCPUs (AMD EPYC).", "Together these used 4.8 vCPU-hours."]}}